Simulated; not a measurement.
{"formula": "Hf2Fe3Ir", "space_group": "P6_3/mmc", "property": "relaxed structure and formation energy", "method": {"name": "r²SCAN", "program": "our DFT code", "known_error": "On magnetic metals in our tests, it missed measured formation enthalpies by 0.08 eV per atom and volumes by 2% on average. Its competing phases and elements may have used any of our builds. Put on one zero, their energies agreed within 0.13 meV per atom in nine of ten, but about one magnetic run in fifty ended in another state."}, "notes": ["A learned potential took the relaxation's first steps, and DFT finished it. No distortion of lower symmetry was looked for, except any that an order of spins or orbitals brings, so the crystal may be unstable against one.", "The values with spin–orbit coupling rest on a further run, with no atom moved and the spins started along c. All the others leave it out. In our tests on six compounds, our DFT code and VASP differed by 0.01 eV per atom on average in the coupling's effect on the formation energy.", "The hull is built from a list of measured and predicted phases of these elements, in the same method. Most of those were relaxed by a learned potential and then loosely by DFT, which in a few left the potential's cell as it was.", "In our tests the cohesive energies of 22 transition metals missed by 0.4 eV per atom on average, and a compound carries its elements' errors in proportion.", "The states at the Fermi level are averaged over about 0.1 eV.", "The formation energy is relative to hcp Hf, ferromagnetic bcc Fe and fcc Ir.", "Our list of phases has no other structure of this formula, so none was compared.", "r²SCAN puts the magnetic metals Cr, Fe and Co too low in energy beside many of their compounds, so one that has been made can seem unstable, most of all where that element is among its competing phases. In our tests, the formation energies of CoSb, Co₂P, Zr₂Co, HfCo₂, FeGe, FeSi and Cr₃Si lay about 0.1 to 0.2 eV per atom above measured ones, but those of Pt's alloys with Cr or Fe (CrPt₃, FePt, FePt₃ and Fe₃Pt) lay about as far below.", "r²SCAN can give a metal moments that are too large, or that the real one lacks, and can choose the wrong order."], "structure": {"cell": {"a": 4.951, "c": 8.391}, "sites": [["Hf", "4f", "1/3", "2/3", 0.0644], ["Fe", "6h", 0.8281, 0.6562, 0.25], ["Ir", "2a", 0, 0, 0]], "relaxed_in": "r²SCAN", "before_relaxation": {"source": "a calculated one from the Alexandria database", "space_group": "P6_3/mmc", "cell": {"a": 4.92, "c": 8.443}, "sites": [["Hf", "4f", "1/3", "2/3", 0.0683], ["Fe", "6h", 0.8289, 0.6578, 0.25], ["Ir", "2a", 0, 0, 0]]}}, "values": {"formation_energy_eV_per_atom": -0.443, "energy_above_hull_meV_per_atom": 38, "cohesive_energy_eV_per_atom": 6.08, "band_gap_eV": 0.0, "states_at_fermi_level_per_eV_per_atom": 0.53, "unenhanced_sommerfeld_coefficient_mJ_per_K2_per_mol_of_atoms": 1.25, "density_g_per_cm3": 13.36, "volume_Å3_per_atom": 14.85, "magnetic_order": "antiferromagnetic", "kind_of_order_is_decided_in_this_method": true, "net_moment_μB_per_formula_unit": 0.0, "formation_energy_with_spin_orbit_eV_per_atom": -0.453, "band_gap_with_spin_orbit_eV": 0.0, "states_at_fermi_level_with_spin_orbit_per_eV_per_atom": 0.58, "dimensions_of_bonding": 3, "is_polar": false, "nearest_neighbours_Å": {"Fe–Fe": 2.4, "Fe–Ir": 2.56, "Hf–Ir": 2.91}, "neighbours": {"Hf": "3 Ir at 2.91 Å, 9 Fe (6 at 2.93 and 3 at 2.98 Å) and 4 Hf (3 at 3.06 and 1 at 3.12 Å)", "Fe": "4 Fe (2 at 2.40 and 2 at 2.55 Å), 2 Ir at 2.56 Å and 6 Hf (4 at 2.93 and 2 at 2.98 Å) [icosahedron]", "Ir": "6 Fe at 2.56 Å and 6 Hf at 2.91 Å [icosahedron]"}, "lowest_mixture_of_other_formulas": [{"formula": "HfFe2", "space_group": "Fd-3m", "share_of_atoms": 0.333, "formation_energy_eV_per_atom": -0.256, "structure_is_from": "the Materials Project"}, {"formula": "HfFe5", "space_group": "F-43m", "share_of_atoms": 0.333, "formation_energy_eV_per_atom": -0.133, "structure_is_by_analogy": true}, {"formula": "HfIr", "space_group": "Cmcm", "share_of_atoms": 0.333, "formation_energy_eV_per_atom": -1.053, "structure_is_by_analogy": true}], "energy_above_that_mixture_meV_per_atom": 38}, "notes_on_the_results": {"notes": ["The relaxed crystal is itself among the listed phases, one from Alexandria."]}, "run_times": {"relaxation_and_ground_state": ["The learned potential PET-OMat, first guess at the structure, which DFT may not use (12 atoms): 10 s on 4 vCPUs (AMD EPYC).", "Our DFT code, r²SCAN single point, 2 runs (12 atoms, spin-polarised): 11 s (75 k-points) and 33 s (320 k-points, light settings) on 4 vCPUs.", "Our DFT code, r²SCAN relaxation (12 atoms, 320 k-points, spin-polarised, 7 steps): 31 s on 16 vCPUs (AMD EPYC).", "Our DFT code, r²SCAN relaxation, 2 runs (12 atoms, 320 k-points, spin-polarised): 84 s (6 steps) and 4.6 min (5 steps) on 4 vCPUs (Intel Xeon).", "Our DFT code, r²SCAN single point, 13 runs: from 9 s (12 atoms, 320 k-points, light settings) to 2.5 min (12 atoms, 320 k-points, spin-polarised, light settings) on 4 vCPUs, summing to 13 min.", "Our DFT code, r²SCAN single point, 4 runs (12 atoms, spin-polarised): from 12 s (600 k-points) to 30 s (320 k-points, light settings) on 16 vCPUs (AMD EPYC), summing to 88 s.", "Our DFT code, r²SCAN single point with band energies (12 atoms, 600 k-points, bands at 125 k-points, spin-polarised): 45 s on 16 vCPUs (Intel Xeon 6975P-C).", "Our DFT code, r²SCAN single point with density of states (12 atoms, 144 k-points, 1,152-point k-mesh for the density of states, spin-polarised): 45 s on 4 vCPUs (Intel Xeon 6975P-C).", "Our DFT code, r²SCAN+SOC single point with density of states (12 atoms, 144 k-points, 1,152-point k-mesh for the density of states): 31 min on 4 vCPUs (Intel Xeon Platinum 8488C).", "Together these used 4.2 vCPU-hours."]}}